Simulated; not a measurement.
{"formula": "LaAg4", "space_group": "I4/mmm", "property": "electric field gradients and quadrupole couplings", "method": {"name": "r²SCAN", "program": "dft", "known_error": "In our tests on 74 crystals, 83 quadrupole couplings of various elements lay typically 10% from the measured ones, and within 25% four times in five, though small ones can be far off."}, "notes": ["The gradients are for atoms at rest. Vzz is the tensor's principal value of largest size. A coupling is the size of eQVzz/h, for the isotope's tabulated quadrupole moment Q (Stone, IAEA, INDC(NDS)-0833, 2021)."], "caution": "Some of these results are doubtful; see the notes after them.", "values": {"sites": {"La": {"Vzz_1e21_V_per_m2": -8.42, "asymmetry": 0.0, "Vzz_axis": "along c", "isotope": "139La", "quadrupole_coupling_size_MHz": 41.9, "highest_NQR_line_MHz": 8.98}, "Ag": {"Vzz_1e21_V_per_m2": 4.61, "asymmetry": 0.74}}}, "structure": {"cell": {"a": 6.637, "c": 4.965}, "sites": [["La", "2a", 0, 0, 0], ["Ag", "8j", 0.1995, 0.5, 0]], "relaxed_in": "r²SCAN", "starting_structure": "a calculated one from the Open Quantum Materials Database"}, "ground_state": {"method": "r²SCAN", "program": "dft", "energy_above_hull_meV_per_atom": 48, "magnetic_order": "none"}, "notes_on_the_results": {"notes": ["At Ag, a coarser mesh of k-points may change the gradient by up to a quarter, or by 0.04 × 10²¹ V/m² where it is small.", "The remaining notes are on the crystal's structure and ground state.", "The crystal's relaxation began in space group I4/m with 5 atoms in the primitive cell, and ended within 0.03 Å of the higher symmetry of space group I4/mmm."]}, "run_times": {"this_property": ["r²SCAN single point with electric field gradients (5 atoms, 4,000 k-points): 15 s on 16 vCPUs (AMD EPYC).", "r²SCAN single point with electric field gradients (5 atoms, 2,048 k-points): 22 s on 4 vCPUs (AMD EPYC).", "Together these used 5.5 vCPU-minutes."]}}